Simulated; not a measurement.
{"formula": "RbAgPu2Cl8", "space_group": "P2/m", "property": "magnetic ground state among collinear orders", "method": {"name": "r²SCAN+rVV10", "program": "dft", "known_error": "On compounds of Ce, Yb and the actinides in our tests, it told rightly whether a magnet has a net moment or is an antiferromagnet in 29 of 41, and gave moments to 30 of 43 that have no magnetic order."}, "notes": ["The moments are spins alone, and a site's is that within a sphere whose radius is about 0.4 of its atom's shortest bond.", "The values with spin–orbit coupling rest on a further run, with no atom moved and the spins started along c. All the others leave it out. A small change in an actinide's spin doesn't show that the coupling matters little.", "A partly filled 5f shell has several states in r²SCAN, and a calculation can end in one that is up to 0.1 eV per atom above the lowest, with another gap and another ranking of the magnetic orders.", "The moments on plutonium are the spins alone, without the orbital moment, which opposes the spin and is usually as large or larger. The real moments on plutonium, and their order, may be quite different, or they may vanish. With five 5f electrons plutonium's real moment is about 1 μB at most, and with six it is zero, so a larger spin here doesn't mean a larger real moment.", "r²SCAN puts the filled 5f levels of plutonium too high and the empty ones too low, so the real gap may be much wider than r²SCAN's, as it was by 1.5 to 2 eV in our tests of three dioxides.", "With spin–orbit coupling a gap in r²SCAN+rVV10 is usually too narrow, so it needn't be nearer the real one than the gap without."], "caution": "Some of these results are doubtful; see the notes after them.", "structure": {"cell": {"a": 6.715, "b": 8.653, "c": 6.223, "beta": 95.37}, "sites": [["Rb", "1a", 0, 0, 0], ["Ag", "1b", 0, 0.5, 0], ["Pu", "2l", 0.5, 0.2588, 0.5], ["Cl", "2m", 0.2744, 0, 0.599], ["Cl", "2n", 0.2702, 0.5, 0.6295], ["Cl", "4o", 0.2688, 0.2836, 0.1297]], "relaxed_in": "r²SCAN+rVV10", "starting_structure": "a calculated one from the Alexandria database"}, "values": {"magnetic_order": "antiferromagnetic", "kind_of_order_is_decided_in_this_method": true, "net_moment_μB_per_formula_unit": 0.0, "site_moments_μB": {"Pu": [4.69, -4.69]}, "with_spin_orbit": {"sizes_of_spin_moments_μB": {"Pu": 4.52}}, "without_it_on_the_same_k_points": {"sizes_of_spin_moments_μB": {"Pu": 4.69}}, "list_of_orders": [{"order": "the ground state's order (spins opposed in all of the Pu–Pu pairs at 4.17 Å, all at 4.48 Å, none at 6.22 Å and none at 6.71 Å)", "energy_meV_per_magnetic_atom": -0.9}, {"order": "spins opposed in all of the Pu–Pu pairs at 4.17 Å, all at 4.48 Å, none at 6.22 Å and all at 6.71 Å", "energy_meV_per_magnetic_atom": -0.7}, {"order": "spins opposed in all of the Pu–Pu pairs at 4.17 Å, all at 4.48 Å, all at 6.22 Å and none at 6.71 Å", "energy_meV_per_magnetic_atom": -0.7}, {"order": "spins opposed in all of the Pu–Pu pairs at 4.17 Å, all at 4.48 Å, all at 6.22 Å and all at 6.71 Å", "energy_meV_per_magnetic_atom": -0.7}, {"order": "parallel spins", "energy_meV_per_magnetic_atom": 0}]}, "ground_state": {"method": "r²SCAN+rVV10", "program": "dft", "energy_above_hull_meV_per_atom": 99}, "notes_on_the_results": {"notes": ["By their coarse meshes of k-points, the list's energies can be several meV off.", "The lowest orders that were compared lie within 1 meV per magnetic atom of each other, so in this method the crystal would order only below about 10 K, if at all, unless other pairs of spins couple more strongly.", "Spins are opposed in all of the Pu–Pu pairs at 4.17 Å and in all at 4.48 Å. The spins form alternating (010) layers, 4.2 to 4.5 Å apart.", "This is the lowest state found from 21 collinear starts. The list's distances and energies, per Pu, are from rougher runs with fewer k-points, on the structure relaxed from parallel spins. With the full k-points, and relaxed only where that promised a gain, this state lies 0.8 meV per Pu below parallel spins. Relaxing this order promised next to no gain, so its structure is the one to which the parallel start relaxed. The list leaves out further states, from −0.6 up."]}}